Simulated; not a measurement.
{"formula": "KBe2(BO3)F2", "space_group": "R32", "property": "piezoelectric response", "method": {"name": "r²SCAN, from the Berry phases and stresses of strained cells, the Born charges and the vibrations at Γ, at 0 K", "program": "dft", "known_error": "In our tests of r²SCAN on three crystals like wurtzite, d₃₃ was 2 to 20% from the measured one, and a soft crystal's coefficients, or those whose electrons' and atoms' parts largely cancel, can be much further off."}, "notes": ["The coefficients are the independent ones of one domain, in Voigt's notation, with x along a and y in the plane of a and b. e is for a held strain, and d for a free crystal. Both change sign in the inverted crystal.", "The remaining notes are on the crystal's structure and ground state.", "The gap in r²SCAN is typically 20 to 30% too narrow, by our tests."], "caution": "Some of these results are doubtful; see the notes after them.", "structure": {"cell": {"a": 4.425, "c": 18.535}, "sites": [["K", "3a", 0, 0, 0], ["Be", "6c", 0, 0, 0.1976], ["B", "3b", 0, 0, 0.5], ["O", "9e", 0.6906, 0, 0.5], ["F", "6c", 0, 0, 0.2797]], "relaxed_in": "r²SCAN", "starting_structure": "a measured one from the Crystallography Open Database"}, "values": {"largest_longitudinal_e_C_per_m2": 0.02, "largest_longitudinal_d_pC_per_N": 0.2, "largest_shear_d_pC_per_N": 1.5, "size_of_hydrostatic_d_pC_per_N": 0.0, "largest_longitudinal_g_mV_m_per_N": 3.4, "largest_thickness_coupling_k2_percent": 0.0, "largest_shear_thickness_coupling_k2_percent": 0.0, "largest_clamped_film_e31f_C_per_m2": 0.04, "largest_harvesting_figure_GPa": 0.04, "e_C_per_m2": {"e11": -0.02, "e14": 0.03}, "d_pC_per_N": {"d11": -0.2, "d14": 1.5}, "elastic_constants_GPa": {"C11": 240, "C12": 65.7, "C13": 19.4, "C33": 28.2, "C44": 21.9, "C14": 6.6}}, "ground_state": {"method": "r²SCAN", "program": "dft", "energy_above_hull_meV_per_atom": 0, "magnetic_order": "none"}, "notes_on_the_results": {"notes": ["The longitudinal e is largest in size along a, at −0.02 C/m². Of that, +0.25 comes from the electrons with the atoms held, and −0.27 from the atoms' shifts, to which the vibration at 1312 cm⁻¹ (74% B and 25% O, by kinetic energy) gives −0.22.", "A plate's most nearly longitudinal thickness vibration has a coupling k² of under 0.1%, however the plate is cut. A shear thickness vibration's k² is under 0.1% in any cut.", "In a film that its substrate holds in the plane, the transverse coefficient e₃₁,f, which is the charge on its faces for a stretch in the plane, is up to 0.04 C/m² in size, with the film's normal along a. The harvesting figure e₃₁,f²/ε is under 0.1 GPa.", "In size, the largest longitudinal d is 0.2 pC/N, along a. The largest voltage coefficient g of a plate with electrodes on its faces, which is d over the free crystal's permittivity, both along its normal, is 3.4 mV m/N, along a. The largest shear coefficient of any cut is 1.5 pC/N in size, with the field along (x, y, z) = (0.00, 0.99, 0.10), and the shear in the plane normal to the field. The crystal isn't polar, so an equal pressure on all sides gives no polarisation.", "No total e here reaches 0.1 C/m², and two programs' values can differ by 0.02 C/m², so e and the figures that follow from it are rough."]}, "run_times": {"this_property": ["r²SCAN DFPT Γ-point phonons, permittivity and Born charges with their ground state (9 atoms, 108 k-points, further k-points of its own for the field's response): 17 s on 16 vCPUs (AMD EPYC).", "r²SCAN single point with Berry-phase polarisation, 5 runs (9 atoms, 6×6×6 k-mesh): 8 to 17 s each on 4 vCPUs, summing to 63 s.", "Together these used 8.7 vCPU-minutes."]}}